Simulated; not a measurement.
{"formula": "NiRu4Al5", "space_group": "P4/mmm", "property": "electric field gradients and quadrupole couplings", "method": {"name": "r²SCAN", "program": "our DFT code", "known_error": "In our tests on 74 crystals, 83 quadrupole couplings of various elements lay typically 10% from the measured ones, and within 25% four times in five, though small ones can be far off."}, "notes": ["The gradients are for atoms at rest. Vzz is the tensor's principal value of largest size. A coupling is the size of eQVzz/h, for the isotope's tabulated quadrupole moment Q (Stone, IAEA, INDC(NDS)-0833, 2021). A site's number counts its element's sites in the structure's order.", "The gradient at Ni is less sure than the known error says. In our repeats of gradients over 0.3 × 10²¹ V/m² that passed our other checks, our DFT code's and VASP's sizes differed by over a quarter at 17 of 48 sites of Ni and 12 of 44 of Ir, against 4% of all others."], "caution": "Some of these results are doubtful; see the notes after them.", "values": {"sites": {"Ni": {"Vzz_1e21_V_per_m2": -3.48, "asymmetry": 0.0, "isotope": "61Ni", "quadrupole_coupling_size_MHz": 13.6, "highest_NQR_line_MHz": 6.82}, "Ru1": {"Vzz_1e21_V_per_m2": 1.39, "asymmetry": 0.0, "isotope": "101Ru", "quadrupole_coupling_size_MHz": 15.5, "highest_NQR_line_MHz": 4.65}, "Ru2": {"Vzz_1e21_V_per_m2": null}, "Al1": {"Vzz_1e21_V_per_m2": -0.01}, "Al2": {"Vzz_1e21_V_per_m2": 0.35, "asymmetry": 0.0, "Vzz_axis": "along c", "isotope": "27Al", "quadrupole_coupling_size_MHz": 1.24, "highest_NQR_line_MHz": 0.373}, "Al3": {"Vzz_1e21_V_per_m2": -0.02}}}, "structure": {"cell": {"a": 2.979, "c": 14.639}, "sites": [["Ni", "1a", 0, 0, 0], ["Ru", "2g", 0, 0, 0.1932], ["Ru", "2g", 0, 0, 0.3981], ["Al", "1d", 0.5, 0.5, 0.5], ["Al", "2h", 0.5, 0.5, 0.0973], ["Al", "2h", 0.5, 0.5, 0.2965]], "relaxed_in": "r²SCAN", "starting_structure": "a calculated one from the Alexandria database"}, "ground_state": {"method": "r²SCAN", "program": "our DFT code", "energy_above_hull_meV_per_atom": 31, "magnetic_order": "none"}, "notes_on_the_results": {"notes": ["In 10²¹ V/m², Vzz comes out as −0.06 (asymmetry 0.00) at Ru2. That isn't given as a value, since it changes much with the k-points.", "At Al1, a coarser mesh of k-points changes the gradient by 248%.", "By Löwdin's projections, Al1's p orbital along the axis of Vzz holds 0.71 electrons, and the two across it 0.71 each on average; Al2's p orbital along the axis of Vzz holds 0.75 electrons, and the two across it 0.76 each on average; Al3's p orbital along the axis of Vzz holds 0.71 electrons, and the two across it 0.71 each on average. These counts move charge from anions to cations, so they compare only between sites with like neighbours, and to about 0.03 electron. In our tests an imbalance of under 0.2 electron followed the gradient poorly.", "At Ni and Ru1, a coarser mesh of k-points may change the gradient by up to a quarter, or by 0.04 × 10²¹ V/m² where it is small.", "At Al1 the asymmetry comes out as 0.00, with Vzz along c, and 27Al's coupling and highest NQR line as 0.022 and 0.006 MHz. Only Vzz is given as a value, and it shows only that the gradient is near zero, since in a metal so small a one may be mostly the k-mesh's noise.", "At Al3 the asymmetry comes out as 0.00, with Vzz along c, and 27Al's coupling and highest NQR line as 0.072 and 0.022 MHz. Only Vzz is given as a value, and it shows only that the gradient is near zero, since in a metal so small a one may be mostly the k-mesh's noise."]}, "run_times": {"this_property": ["Our DFT code, r²SCAN single point with electric field gradients (10 atoms, 2,888 k-points): 13 s on 16 vCPUs (AMD EPYC).", "Our DFT code, r²SCAN single point with electric field gradients (10 atoms, 1,350 k-points): 26 s on 4 vCPUs (AMD EPYC).", "Our DFT code, r²SCAN single point (10 atoms, 676 k-points): 22 s on 4 vCPUs (AMD EPYC).", "Together these used 6.7 vCPU-minutes."]}}